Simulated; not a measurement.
{"formula": "Ti3Ir", "space_group": "Pm-3n", "property": "surface energy and work function", "of": {"face": "(1 1 1)", "terminations": ["Ir, with 3 Ti at 0.72 Å beneath it as cut", "3 Ti, with Ir at 0.72 Å beneath it as cut"]}, "method": {"name": "r²SCAN on a slab", "program": "dft", "known_error": "In our r²SCAN tests on four faces of Fe and Ni, work functions were 0.25 to 1.0 eV too low, and Fe's mean surface energy matched measurement; other magnets' are untested."}, "notes": ["The surface stress is rough: in our test on one face of a metal, it went from 0.8 to 1.9 N/m with the mesh and the thickness.", "The moments are sizes, for each element's outermost atoms, however deep those lie. Each is within a sphere whose radius is about 0.4 of its atom's shortest bond, so a change in that bond at the face changes the value by that alone.", "The cut breaks 34.6 Ti–Ti (2.50 to 3.06 Å) and 27.7 Ti–Ir (2.80 Å) bonds per nm², for the two new faces together.", "The slab's two sides differ, so its energy and stress are their means, and any pair of numbers is in the order of the terminations.", "The slab is bare and stoichiometric. A learned potential (PET-OMat) chose its cut and starting positions, from which r²SCAN relaxed it, with its middle held. A reconstruction may have been missed, and no other thickness was tried.", "The values leave out spin–orbit coupling."], "caution": "Some of these results are doubtful; see the notes after them.", "structure": {"cell": {"a": 5.004}, "sites": [["Ti", "6c", 0.25, 0, 0.5], ["Ir", "2a", 0, 0, 0]], "relaxed_in": "r²SCAN", "starting_structure": "a measured one from the Crystallography Open Database", "slab": {"atoms": 32, "thickness_A": 11.6, "surface_cell": {"a": 7.08, "b": 7.08, "gamma": 60.0}}}, "values": {"mean_surface_energy_J_per_m2": 2.17, "work_function_eV": [3.69, 3.44], "mean_tensile_surface_stress_averaged_over_directions_N_per_m": 1.8, "outer_atoms_move_out_from_slab_middle_A": [{"Ir": -0.37}, {"Ti": -0.1}], "moment_within_spheres_of_topmost_atoms_μB": [{"Ti": 0.71}, {"Ti": {"least": 0.2, "greatest": 0.79}}], "their_moment_within_spheres_in_the_crystal_μB": [{"Ti": 0.31}, {"Ti": 0.31}]}, "ground_state": {"method": "r²SCAN", "program": "dft", "energy_above_hull_meV_per_atom": 0, "magnetic_order": "ferrimagnetic", "kind_of_order_is_decided_in_this_method": false}, "notes_on_the_results": {"notes": ["The slab was started in the crystal's magnetic order, and no other was tried, but the spins of some Ti atoms near a face turned over.", "The final run, on a finer mesh than the relaxation's, leaves forces of up to 0.09 eV/Å, so the moves are rough.", "Another cut of this face, which the learned potential puts about as low or lower, wasn't calculated to the end or failed a check.", "The remaining notes are on the crystal's structure and ground state.", "The magnetic order is undecided, since the lowest states are too close to rank with confidence. DFT often gives a metal weak moments that the real one lacks, so this one's may not be real."]}, "run_times": {"this_property": ["The learned potential PET-OMat, first guess at the structure, which DFT may not use (8 atoms): 7 s on 4 vCPUs (Intel Xeon).", "The learned potential PET-OMat, screening and relaxations of candidate slabs, 4 runs (at most 96 atoms): from 44 s (1 face) to 90 s (8 faces) on 16 vCPUs, summing to 3.8 min.", "r²SCAN relaxation in a fixed cell, 4 runs (spin-polarised, cell with vacuum): from 4.4 min (24 atoms, 48 k-points, 5 steps) to 46 min (48 atoms, 32 k-points, 6 steps) on 16 vCPUs, summing to 1.8 h.", "r²SCAN relaxation in a fixed cell (32 atoms, 36 k-points, spin-polarised, cell with vacuum, 6 steps): 2.2 h on 32 vCPUs (Intel Xeon).", "r²SCAN single point, 10 runs (spin-polarised): from 46 s (8 atoms, 1,573 k-points) to 19 min (32 atoms, 64 k-points, cell with vacuum) on 16 vCPUs, summing to 50 min.", "r²SCAN relaxation in a fixed cell, with its SCF unconverged, 3 runs (spin-polarised, cell with vacuum): from 35 min (32 atoms, 36 k-points) to 1.8 h (64 atoms, 18 k-points) on 16 vCPUs (Intel Xeon), summing to 3.2 h.", "r²SCAN relaxation in a fixed cell, out of memory (64 atoms, 18 k-points, spin-polarised, cell with vacuum): 2 s on 32 vCPUs (AMD EPYC).", "Together these used 163 vCPU-hours.", "These runs were for 6 cuts of its faces together."]}}